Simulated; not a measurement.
{"kind": "a ferroelectric domain wall in a random alloy", "material": "Hf₀.₃₇₅Zr₀.₆₂₅O₂", "phase": "the polar orthorhombic phase (Pca2₁), with its long axis a, its polar and spacer layers of oxygen stacked along b, and its polar axis c. Its non-polar parent is taken as the cubic fluorite", "condition": "on its own relaxed lattice", "wall": "180° wall on (010), with the tetragonal pattern reversed and the polar layers in register, which is locally Pbca", "domains": "B is A under the operation (a,b,−c) about a cation's site of the cubic fluorite. The tetragonal pattern is the oxygen columns' alternating shift along a.", "route": "As the wall moves, the threefold oxygens pass through the cations' plane, into the next tetrahedron along c. A layer that is half switched shears towards the monoclinic phase, and isn't counted as a form of this wall.", "method": "Plane-wave PAW DFT at 0 K, with no applied field and no zero-point energy, in the DFT code, whose builds are named with the runs below. The main method is r²SCAN+rVV10, on whose forces the structures were relaxed. The periodic cell has 168 sites and two walls, and is 35 Å long. It holds one random arrangement (number 1), with the guests spread evenly over the planes, and its lattice is the single domain's, relaxed in the host's shape. The wall's energy is the mean of four walls, from two cells in which the domains have changed places, so that the alloy's local preference for either domain cancels. One wall was then put at four places, 5.0 Å apart, which climbing elastic bands join. The learned potential PET-MAD proposed starts and steps. It relaxed 6 shaken copies of each single domain, 11 of each place of the wall and several starting paths for each band, and DFT tried the lowest. A copy of a single domain in which a row had reversed wasn't counted, though in a rich alloy one can be lower. The values in r²SCAN, PBEsol, LDA and HSE06 are single points on the main method's structures, stretched as each one's lattice of the pure host is, which tend to agree better than separate relaxations would. In a rich alloy the pure host's stretch leaves the other methods under stress. The DFT code's energies are on a shifted 2×2×1 k-mesh, at a cutoff of 540 eV (510 in HSE06). Its search for lower electronic states was on for each of those points, which were closed shells, without spin.", "numerical_checks": "One arrangement in a small cell is only a sample. Along one series of AlScN the wall's energy strayed from a smooth trend by up to about 20%. Barriers hold only for the cell that is named, since in AlN eight lone defects' effects on one changed by 100% of their mean size, on average, in a cell of twice the area.", "series": ["The 180° wall on (010), with the tetragonal pattern reversed and the polar layers in register, which is locally Pbca, moving so that the threefold oxygens pass through the cations' plane, into the next tetrahedron along c, in HfO₂ alloyed with Zr, in arrangement 1, changing the share of its Hf that is replaced", "The 180° wall on (010), with the tetragonal pattern reversed and the polar layers in register, which is locally Pbca, moving so that the threefold oxygens pass through the cations' plane, into the next tetrahedron along c, in HfO₂ with about 62% of its Hf replaced, in arrangement 1, changing the guests"], "lab_check": "No measured wall energy, barrier or binding energy was found for HfO₂ or ZrO₂, so these values are unchecked. Of the first twelve 180° walls calculated in Hf₀.₅Zr₀.₅O₂, the main method's lowest is the one that is locally Pbca, which is the one that has been imaged (PMC8814215). That is a weak test, since earlier calculations agree. A preprint's line scans find more La at two of HfO₂'s walls than in the domains (arXiv:2603.15041), and our mark, set beforehand, was that La paired with a vacancy binds by over 0.05 eV at more than half of the walls. It does so at four of the six that were calculated, one of them by only 0.07 eV, and the other two give no binding, since the vacancy hops. That too is weak, as it tests only a sign, and our rule for telling a hop was settled after those runs.", "wall_energy_mJ_per_m2": {"r²SCAN+rVV10": -30, "r²SCAN": -19, "PBEsol": -23, "LDA": -31, "HSE06": -9}, "mean_barrier_of_the_three_steps_in_both_directions_mJ_per_m2": {"r²SCAN+rVV10": 230, "r²SCAN": 238, "PBEsol": 228, "LDA": 243, "HSE06": 264}, "agreement": "The methods agree on the sign of the wall's energy, and span 71% of the largest value. The methods agree on the sign of the mean barrier to one step of the wall, and span 14% of the largest value.", "frame": "The wall lies in the xy plane, with the domain A above it and B below, and a step moves it upwards, so that B grows. From the non-polar parent, A's cations are shifted against its anions towards +x, and B's towards −x, and at a 90° wall both towards +z as well. A row is a line of atoms along x.", "steps": [{"band": 1, "cations_beside_the_oxygens_that_move": {"Zr": 5, "Hf": 3}, "barrier_upwards_and_downwards_eV": {"r²SCAN+rVV10": [0.805, 0.828], "r²SCAN": [0.839, 0.86], "PBEsol": [0.793, 0.812], "LDA": [0.83, 0.853], "HSE06": [0.919, 0.93]}}, {"band": 2, "cations_beside_the_oxygens_that_move": {"Zr": 5, "Hf": 3}, "barrier_upwards_and_downwards_eV": {"r²SCAN+rVV10": [0.73, 0.732], "r²SCAN": [0.762, 0.765], "PBEsol": [0.726, 0.729], "LDA": [0.758, 0.761], "HSE06": [0.856, 0.858]}}, {"band": 3, "cations_beside_the_oxygens_that_move": {"Hf": 3, "Zr": 5}, "barrier_upwards_and_downwards_eV": {"r²SCAN+rVV10": [0.751, 0.741], "r²SCAN": [0.783, 0.774], "PBEsol": [0.744, 0.736], "LDA": [0.78, 0.77], "HSE06": [0.867, 0.863]}}], "in_r²SCAN+rVV10": {"lattice_Å": {"a": 5.255, "b": 5.045, "c": 5.068}, "shift_between_the_domains_as_a_share_of_the_pure_host's": 1.012, "wall's_area_in_the_cell_Å2": 53.3, "pure_host's_wall_energy_mJ_per_m2": -39, "bonds_and_charges": {"about": "An ion's neighbours are the counter-ions within 1.27 times the mean of its three shortest bonds.", "in_a_single_domain": {"O": {"least_and_most_Bader_charge": [-1.37, -1.34]}, "Zr": {"ions_by_number_of_neighbours": {"7": 35}, "shortest_mean_longest_bond_Å": [2.027, 2.159, 2.258], "least_and_most_Bader_charge": [2.69, 2.69]}, "Hf": {"ions_by_number_of_neighbours": {"7": 21}, "shortest_mean_longest_bond_Å": [2.024, 2.145, 2.242], "least_and_most_Bader_charge": [2.73, 2.73]}}, "within_2.9_Å_of_the_walls": {"O": {"least_and_most_Bader_charge": [-1.37, -1.34]}, "Zr": {"ions_by_number_of_neighbours": {"7": 9}, "shortest_mean_longest_bond_Å": [2.03, 2.157, 2.232], "least_and_most_Bader_charge": [2.69, 2.69]}, "Hf": {"ions_by_number_of_neighbours": {"7": 7}, "shortest_mean_longest_bond_Å": [2.027, 2.144, 2.217], "least_and_most_Bader_charge": [2.73, 2.73]}}}, "about_the_shift_between_the_domains": "It's the oxygens' travel on this route, which grows as the polar distortion weakens."}, "gap_on_the_k-mesh,_which_misses_Γ,_in_a_single_domain_and_with_the_walls_eV": {"r²SCAN+rVV10": [4.67, 4.61], "HSE06": [5.77, 5.71]}, "structure_in_r²SCAN+rVV10": {"about": "The atoms within 2.9 Å of the plane where the domains were joined, in Å.", "cell": [[5.068, 5.255, 0.0], [-5.068, 5.255, 0.0], [0.006, 0.002, 35.248]], "atoms": ["O -0.648 1.960 -2.122", "O -3.161 5.942 -2.124", "O -0.595 4.590 -2.888", "O 1.935 3.300 -2.886", "O -0.634 7.211 -2.117", "O -3.174 0.682 -2.122", "O -5.672 4.588 -2.897", "O -3.139 3.304 -2.880", "Zr 0.020 0.176 -1.159", "Hf 2.563 2.450 -1.155", "Hf 0.026 5.434 -1.153", "Hf -2.511 2.445 -1.152", "O 1.287 1.382 0.216", "O -1.250 6.507 0.213", "O 1.259 3.892 -0.233", "O 3.781 3.999 -0.224", "O 1.287 6.616 0.225", "O -1.260 1.253 0.226", "O -3.809 3.870 -0.222", "O -1.279 3.997 -0.234", "Zr -0.013 2.804 1.159", "Zr -2.550 5.076 1.162", "Zr -0.013 8.058 1.164", "Hf 2.517 5.077 1.156", "O 0.619 1.950 2.896", "O -1.902 5.932 2.894", "O 0.645 4.593 2.119", "O 3.155 3.303 2.118", "O -1.913 0.673 2.893", "O -4.447 4.593 2.126", "O -1.903 3.301 2.135"]}, "run_times": ["r²SCAN+rVV10 relaxation of the unit cell, with starts or steps proposed by the learned potential PET-MAD, and its Berry phases (12 atoms): 73 s on 8 vCPUs (AMD EPYC).", "r²SCAN+rVV10 relaxations and elastic bands of a clean wall in the DFT code, with starts or steps proposed by the learned potential PET-MAD (84 atoms): 2,595 s on 8 vCPUs (AMD EPYC).", "r²SCAN+rVV10 single points, with a search for lower electronic states (84 atoms): 558 s on 8 vCPUs (AMD EPYC).", "r²SCAN+rVV10 relaxations of the alloy's two single domains, in the DFT code, with starts or steps proposed by the learned potential PET-MAD (168 atoms): 333 s on 8 vCPUs (AMD EPYC).", "r²SCAN+rVV10 relaxations of the alloy with the wall at one place, in the DFT code, with starts or steps proposed by the learned potential PET-MAD, 5 runs (168 atoms): 193 to 248 s each on 8 vCPUs (AMD EPYC).", "r²SCAN+rVV10 elastic bands of one step of the wall, in the DFT code, with starts or steps proposed by the learned potential PET-MAD, 3 runs (168 atoms): 1,310 to 1,934 s each on 8 vCPUs (AMD EPYC).", "r²SCAN+rVV10 single points, with a search for lower electronic states (168 atoms): 1,190 s on 16 vCPUs (AMD EPYC).", "r²SCAN relaxation of the unit cell, with starts or steps proposed by the learned potential PET-MAD, and its Berry phases (12 atoms): 61 s on 8 vCPUs (AMD EPYC).", "r²SCAN single points, with a search for lower electronic states (168 atoms): 994 s on 16 vCPUs (AMD EPYC).", "PBEsol relaxation of the unit cell, with starts or steps proposed by the learned potential PET-MAD, and its Berry phases (12 atoms): 63 s on 8 vCPUs (AMD EPYC).", "PBEsol single points, with a search for lower electronic states (168 atoms): 421 s on 8 vCPUs (AMD EPYC).", "LDA relaxation of the unit cell, with starts or steps proposed by the learned potential PET-MAD, and its Berry phases (12 atoms): 55 s on 8 vCPUs (AMD EPYC).", "LDA single points, with a search for lower electronic states (168 atoms): 532 s on 8 vCPUs (AMD EPYC).", "HSE06 relaxation of the unit cell, with starts or steps proposed by the learned potential PET-MAD (12 atoms): 63 s on 8 vCPUs (AMD EPYC).", "HSE06 single points, with a search for lower electronic states (168 atoms): 188 s on one H200."]}